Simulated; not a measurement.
{"formula": "SrIr2Sb2", "space_group": "C2/m", "property": "electric field gradients and quadrupole couplings", "method": {"name": "r²SCAN", "program": "dft", "known_error": "These runs use's own PAW data, which differ from the ground state's."}, "notes": ["The gradients are for atoms at rest. Vzz is the tensor's principal value of largest size. A coupling is the size of eQVzz/h, for the isotope's tabulated quadrupole moment Q (Stone, IAEA, INDC(NDS)-0833, 2021).", "Spin–orbit coupling is left out, which can move the gradients at and beside Ir and Sb. In our tests it moved some heavy elements' by next to nothing, and Bi's in Bi₂Se₃ by over half."], "caution": "Some of these results are doubtful; see the notes after them.", "values": {"sites": {"Sr": {"Vzz_1e21_V_per_m2": -6.54, "asymmetry": 0.39, "isotope": "87Sr", "quadrupole_coupling_size_MHz": 48.2, "highest_NQR_line_MHz": 7.94}, "Ir": {"Vzz_1e21_V_per_m2": 12.6, "asymmetry": 0.26, "Vzz_axis": "at 59° to its shortest bond (to Sb)", "isotope": "191Ir", "quadrupole_coupling_size_MHz": 248, "highest_NQR_line_MHz": 125}, "Sb": {"Vzz_1e21_V_per_m2": 20.1, "asymmetry": 0.04, "isotope": "121Sb", "quadrupole_coupling_size_MHz": 264, "highest_NQR_line_MHz": 79.1}}}, "structure": {"cell": {"a": 5.974, "b": 7.286, "c": 5.98, "beta": 116}, "sites": [["Sr", "2a", 0, 0, 0], ["Ir", "4h", 0, 0.2166, 0.5], ["Sb", "4i", 0.3841, 0, 0.702]], "relaxed_in": "r²SCAN", "starting_structure": "a calculated one from the Alexandria database"}, "ground_state": {"method": "r²SCAN", "program": "dft", "energy_above_hull_meV_per_atom": 67, "magnetic_order": "none"}, "notes_on_the_results": {"notes": ["By Löwdin's projections in the DFT code, Ir's d orbitals hold 8.28 electrons, and dxy + dx²−y² − (dxz + dyz)/2 − dz² is −0.18, with z along the axis of Vzz. These counts move charge from anions to cations, so they compare only between sites with like neighbours, and to about 0.03 electron. A positive imbalance makes Vzz more positive, but uneven p orbitals, which aren't counted, often outweigh it.", "The gradient at Ir is less sure than the known error says.", "At Sr and Sb, a coarser mesh of k-points may change the gradient by up to a quarter, or by 0.04 × 10²¹ V/m² where it is small.", "The remaining notes are on the crystal's structure and ground state.", "Another structure of this formula, one from OQMD in space group P4/nmm, lies 43 meV per atom below the crystal."]}, "run_times": {"this_property": ["r²SCAN single point with electric field gradients (5 atoms, 3,757 k-points): 4.2 min on 4 vCPUs (Intel Xeon).", "r²SCAN single point with electric field gradients on a coarser k-mesh as a check (5 atoms, 1,960 k-points): 2.4 min on 4 vCPUs (Intel Xeon).", "r²SCAN single point (5 atoms, 768 k-points): 21 s on 4 vCPUs (Intel Xeon).", "Together these used 28 vCPU-minutes."]}}